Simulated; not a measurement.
{"material": "amorphous SiO₂/largely crystalline HfO₂ with an oxide layer of 75% Li and 25% Al", "family": "dipole layers between amorphous silica and largely crystalline hafnia", "design": {"dopant": "Al", "codopant": "Li", "share": 75}, "added_cations_1e14_per_cm2": {"Al": 1.81, "Li": 5.44}, "method": "Learned potentials made this structure. NEP89 quenched the two films, and PET-MAD relaxed them, and then, with every mass set to 25 u, melted the middle of the stack at 5000 K, held it at 3200 K for 4.5 ps, cooled it to 1400 K in 9 ps and then to 100 K, and relaxed it. r²SCAN at 500 eV (PAW, Γ point, dipole correction) then relaxed it for up to 12 steps, towards 0.12 eV/Å. Atoms tagged 0 stayed where the potentials put them, and those tagged 2 moved as one body. The undoped stacks' and crystalline oxides' values were calculated beforehand in the DFT code, with the same PAW files. A threshold shift is the vacuum step of a blank, which is the same stack with a layer of HfO₂, less this stack's.", "check_against_measurements": "This method missed its check: for six elements, differences between mean shifts were 0.32 V off, where 0.25 was allowed and predicting no change gives 0.44. That supports a large change's direction, and not its size. The other quantities are unchecked. Measured with Al alone, in other stacks: +40 mV for each 10¹⁴/cm² (Suarez-Segovia et al., IEEE Electron Device Letters), and +0.12 V for 0.56 nm of its oxide (Zheng et al., IEEE Transactions on Electron Devices, 2022). No measured shift was compared for Li.", "limits": "There is no silicon channel, gate metal or fixed charge, and the layer was put at the interface by hand. The potentials have no explicit long-range electrostatics. PET-MAD's energies favour large dipoles more than r²SCAN's do, so it probably exaggerates differences between layers. The slab's free faces can set its gap. The melt's height is fixed by an assumed volume for each oxide, which the added thickness mostly repeats.", "note": "This is one small glass. Its step scatters from glass to glass by 0.6 to 1.2 V, depending on the layer, so only the mean of many is a prediction. A state's shares are as the DFT code divides it among the atoms, and another division would give other shares.", "zero_of_the_shifts": "The blank only adds HfO₂ to HfO₂, which should shift nothing, yet its vacuum step lies 0.26 ± 0.05 V from that of the stack with no layer, for an unknown cause. So the zero of these shifts is unsure by about that much, and those from the blank were mostly more negative than the measured ones.", "threshold_shift_of_all_cells_V": {"mean": -0.633, "standard_error": 0.081, "cells": 126, "mean_from_the_stack_with_no_layer": -0.372}, "r2SCAN": {"vacuum_step_hafnia_less_silica_eV": -1.019, "slab_gap_eV": 3.329, "highest_filled_state_shares": {"O": 0.94, "Si": 0.04, "Hf": 0.0, "Al": 0.0, "Li": 0.02}, "lowest_empty_state_shares": {"O": 0.39, "Si": 0.0, "Hf": 0.61, "Al": 0.0, "Li": 0.0}, "threshold_shift_V": 0.053, "largest_force_left_eV_per_angstrom": 0.079, "dopants": {"Al": {"effective_coordination_number": 3.97, "oxygen_bond_angstrom": 1.752, "share_of_its_oxygens_on_Si": 0.88, "share_of_its_oxygens_on_Hf": 0.12}, "Li": {"effective_coordination_number": 2.77, "oxygen_bond_angstrom": 1.93, "share_of_its_oxygens_on_Si": 0.71, "share_of_its_oxygens_on_Hf": 0.47}}, "Si_O_Si_bridges": 38, "oxygens_on_one_Si": 20, "O_O_bonds": 0}, "HSE06_on_that_structure": {"vacuum_step_hafnia_less_silica_eV": -1.126, "slab_gap_eV": 4.42}, "structure_from_the_learned_potentials": {"cell_angstrom": [10.5, 10.5, 28.0], "elements": "O Si Si Si O O O Si O O O O O O O Si O O Si Si O O Si O O Si O O Si O Si O Si O Si O O O Si O O O O O Si Si O O O Si O O O O Si O O Si O O O O O Si O Si O Si Si Si O O O O Hf O O O Hf Hf O Hf O Hf Hf O O Hf O O O O Hf O O O O Hf Hf O O O Hf O O Hf O O O O Hf O Hf Hf O O Hf Hf Hf O O O O O O O O O Hf O O Hf Hf Hf Hf O O O O Hf O O O O Al Li O O O Al Li Li O O Li Li Li O", "tags": "00010101100101010011101101110001011110000001000010010101011110101100010112121211111222221212111212222222112122211212121121221211112122121122211111111111111111", "positions_angstrom": [[7.743, 0.365, 5.801], [9.655, 6.299, 8.42], [7.18, 1.645, 6.677], [8.297, 7.109, 11.125], [1.966, 5.513, 6.004], [2.639, 4.128, 9.897], [10.245, 7.582, 7.635], [3.145, 7.328, 12.921], [1.384, 0.325, 11.319], [6.762, 8.245, 5.607], [7.498, 1.3, 8.254], [9.678, 10.241, 10.039], [8.402, 5.485, 7.77], [5.265, 2.79, 14.198], [0.429, 5.288, 8.342], [9.131, 2.176, 12.163], [3.124, 0.401, 7.028], [3.268, 7.054, 7.766], [9.763, 8.572, 15.358], [2.41, 4.493, 11.476], [6.76, 7.27, 10.674], [9.973, 4.476, 6.05], [5.439, 6.562, 11.301], [4.689, 7.545, 12.378], [5.882, 6.712, 7.594], [8.932, 5.598, 15.041], [8.713, 8.525, 11.773], [7.092, 10.129, 10.401], [1.796, 0.036, 7.898], [5.55, 1.588, 6.477], [4.544, 6.226, 8.352], [10.068, 2.159, 10.814], [3.195, 3.532, 8.444], [9.298, 6.773, 9.9], [2.349, 10.333, 12.504], [10.04, 2.383, 13.497], [2.622, 6.112, 11.916], [1.057, 1.199, 8.792], [6.973, 10.341, 8.804], [4.412, 6.795, 5.468], [4.245, 4.676, 7.97], [9.366, 8.758, 5.616], [4.045, 2.17, 8.553], [3.344, 3.488, 12.296], [7.913, 9.271, 6.196], [8.308, 4.665, 6.372], [7.144, 5.593, 5.569], [2.264, 9.379, 8.943], [3.66, 7.211, 18.066], [2.872, 6.86, 6.188], [5.365, 10.351, 8.446], [4.5, 6.479, 9.945], [7.734, 9.245, 7.845], [2.374, 8.705, 12.518], [6.051, 6.814, 5.983], [0.909, 4.306, 12.053], [7.751, 3.126, 6.346], [8.57, 10.005, 11.188], [8.545, 0.643, 12.307], [3.842, 0.523, 12.366], [0.544, 8.302, 16.424], [1.903, 3.441, 7.432], [8.521, 5.952, 12.195], [0.908, 4.65, 6.909], [2.955, 7.059, 14.515], [5.523, 1.756, 15.412], [0.64, 10.018, 6.927], [0.274, 8.526, 6.436], [4.538, 0.976, 7.595], [0.362, 0.873, 10.206], [1.712, 7.989, 5.798], [7.934, 3.206, 12.068], [8.9, 3.907, 18.795], [2.311, 5.606, 20.711], [3.383, 2.131, 13.711], [10.284, 2.111, 20.504], [8.893, 9.335, 16.541], [2.312, 9.107, 20.714], [4.953, 2.033, 18.527], [5.003, 5.7, 18.343], [8.456, 2.092, 16.997], [10.019, 2.021, 18.364], [6.396, 5.564, 16.946], [3.778, 9.106, 22.111], [6.442, 0.363, 21.009], [7.557, 2.114, 20.712], [5.029, 5.612, 20.527], [6.442, 7.36, 21.01], [3.024, 9.229, 16.824], [5.072, 0.36, 22.484], [3.719, 4.969, 16.826], [7.888, 3.863, 22.528], [10.097, 8.908, 18.367], [6.025, 3.85, 18.908], [9.036, 0.214, 18.608], [7.554, 9.112, 20.715], [10.151, 9.422, 14.135], [3.777, 2.105, 22.111], [9.034, 2.111, 22.092], [10.327, 7.361, 22.459], [7.886, 0.364, 22.527], [10.283, 5.61, 20.504], [3.776, 5.606, 22.109], [5.029, 9.111, 20.528], [5.868, 2.658, 16.753], [2.367, 7.297, 16.466], [2.629, 7.355, 22.528], [3.168, 2.529, 17.832], [2.63, 3.856, 22.527], [5.073, 7.357, 22.485], [1.198, 0.356, 20.992], [8.94, 7.284, 18.363], [10.188, 5.674, 18.38], [1.198, 3.856, 20.99], [2.005, 3.416, 14.748], [2.629, 0.355, 22.532], [7.557, 3.894, 17.351], [9.034, 5.61, 22.092], [2.011, 3.859, 16.837], [3.839, 0.302, 18.644], [10.328, 3.858, 22.46], [8.887, 7.211, 15.095], [10.325, 0.36, 22.46], [5.073, 3.859, 22.486], [6.038, 7.354, 18.946], [5.03, 2.113, 20.529], [6.354, 0.576, 18.805], [6.146, 9.128, 17.053], [2.421, 0.623, 17.232], [0.951, 7.37, 18.894], [2.312, 2.104, 20.714], [7.504, 0.158, 17.11], [1.197, 7.357, 20.99], [9.033, 9.11, 22.092], [4.711, 8.958, 18.33], [7.556, 5.611, 20.713], [0.958, 3.873, 18.722], [9.081, 5.05, 16.58], [7.888, 7.36, 22.526], [6.442, 3.862, 21.01], [10.283, 9.11, 20.504], [1.121, 5.695, 16.836], [1.06, 0.258, 18.732], [7.578, 4.879, 14.479], [7.366, 4.686, 12.717], [7.265, 7.435, 17.394], [5.84, 5.204, 12.03], [1.902, 0.654, 13.842], [10.26, 5.171, 14.239], [0.598, 3.746, 13.707], [5.255, 10.464, 11.335], [2.501, 7.795, 9.472], [3.974, 1.207, 15.635], [0.856, 1.987, 16.787], [0.05, 0.668, 14.177], [10.407, 5.889, 12.446], [5.291, 4.773, 15.465], [6.687, 0.692, 15.316]]}, "structure_after_r2SCAN": {"cell_angstrom": [10.5, 10.5, 28.0], "elements": "O Si Si Si O O O Si O O O O O O O Si O O Si Si O O Si O O Si O O Si O Si O Si O Si O O O Si O O O O O Si Si O O O Si O O O O Si O O Si O O O O O Si O Si O Si Si Si O O O O Hf O O O Hf Hf O Hf O Hf Hf O O Hf O O O O Hf O O O O Hf Hf O O O Hf O O Hf O O O O Hf O Hf Hf O O Hf Hf Hf O O O O O O O O O Hf O O Hf Hf Hf Hf O O O O Hf O O O O Al Li O O O Al Li Li O O Li Li Li O", "tags": "00010101100101010011101101110001011110000001000010010101011110101100010112121211111222221212111212222222112122211212121121221211112122121122211111111111111111", "positions_angstrom": [[7.743, 0.365, 5.801], [9.655, 6.299, 8.42], [7.18, 1.645, 6.677], [8.335, 7.025, 11.124], [1.966, 5.513, 6.004], [2.666, 4.095, 9.884], [10.245, 7.582, 7.635], [3.249, 7.164, 12.911], [1.407, 0.178, 11.323], [6.762, 8.245, 5.607], [7.498, 1.3, 8.254], [9.711, 10.131, 10.024], [8.402, 5.485, 7.77], [5.459, 2.531, 14.08], [0.429, 5.288, 8.342], [9.193, 2.035, 12.178], [3.124, 0.401, 7.028], [3.268, 7.054, 7.766], [10.02, 8.309, 15.214], [2.533, 4.336, 11.481], [6.809, 7.16, 10.631], [9.973, 4.476, 6.05], [5.496, 6.454, 11.267], [4.789, 7.424, 12.375], [5.882, 6.712, 7.594], [9.064, 5.386, 14.945], [8.688, 8.441, 11.79], [7.119, 10.073, 10.387], [1.796, 0.036, 7.898], [5.55, 1.588, 6.477], [4.544, 6.226, 8.352], [10.114, 2.031, 10.828], [3.195, 3.532, 8.444], [9.359, 6.763, 9.908], [2.406, 10.146, 12.468], [10.119, 2.205, 13.504], [2.737, 5.932, 11.939], [1.057, 1.199, 8.792], [6.973, 10.341, 8.804], [4.412, 6.795, 5.468], [4.245, 4.676, 7.97], [9.366, 8.758, 5.616], [4.045, 2.17, 8.553], [3.509, 3.3, 12.208], [7.913, 9.271, 6.196], [8.308, 4.665, 6.372], [7.144, 5.593, 5.569], [2.264, 9.379, 8.943], [3.934, 6.916, 18.001], [2.872, 6.86, 6.188], [5.365, 10.351, 8.446], [4.515, 6.463, 9.942], [7.734, 9.245, 7.845], [2.457, 8.519, 12.47], [6.051, 6.814, 5.983], [1.044, 4.075, 12.028], [7.751, 3.126, 6.346], [8.6, 9.905, 11.172], [8.597, 0.511, 12.318], [3.903, 0.316, 12.256], [0.782, 7.999, 16.282], [1.903, 3.441, 7.432], [8.571, 5.826, 12.139], [0.908, 4.65, 6.909], [3.114, 6.845, 14.488], [5.744, 1.452, 15.254], [0.64, 10.018, 6.927], [0.274, 8.526, 6.436], [4.538, 0.976, 7.595], [0.405, 0.758, 10.204], [1.712, 7.989, 5.798], [8.007, 3.069, 12.039], [9.159, 3.578, 18.649], [2.587, 5.273, 20.556], [3.558, 1.916, 13.595], [10.56, 1.778, 20.35], [9.209, 9.144, 16.382], [2.588, 8.773, 20.559], [5.201, 1.703, 18.383], [5.261, 5.389, 18.215], [8.717, 1.78, 16.838], [10.266, 1.689, 18.219], [6.629, 5.237, 16.818], [4.054, 8.772, 21.957], [6.718, 0.029, 20.855], [7.833, 1.78, 20.557], [5.306, 5.278, 20.373], [6.718, 7.027, 20.855], [3.294, 8.906, 16.706], [5.349, 0.026, 22.329], [3.928, 4.706, 16.713], [8.164, 3.529, 22.374], [10.356, 8.623, 18.215], [6.289, 3.52, 18.763], [9.259, -0.093, 18.491], [7.831, 8.778, 20.56], [10.415, 9.126, 13.966], [4.053, 1.772, 21.957], [9.31, 1.777, 21.938], [10.603, 7.027, 22.304], [8.162, 0.03, 22.372], [10.559, 5.276, 20.35], [4.052, 5.272, 21.955], [5.305, 8.778, 20.374], [6.114, 2.316, 16.614], [2.585, 6.977, 16.451], [2.906, 7.022, 22.373], [3.43, 2.206, 17.675], [2.906, 3.522, 22.373], [5.349, 7.024, 22.33], [1.474, 0.022, 20.838], [9.205, 6.999, 18.212], [10.415, 5.362, 18.231], [1.474, 3.522, 20.835], [2.18, 3.18, 14.646], [2.905, 0.022, 22.378], [7.8, 3.559, 17.222], [9.31, 5.276, 21.937], [2.249, 3.551, 16.725], [4.09, -0.015, 18.484], [10.604, 3.524, 22.306], [9.044, 6.997, 15.031], [10.601, 0.027, 22.305], [5.349, 3.526, 22.331], [6.322, 7.031, 18.793], [5.306, 1.779, 20.374], [6.591, 0.228, 18.647], [6.428, 8.794, 16.877], [2.677, 0.298, 17.069], [1.235, 7.054, 18.71], [2.588, 1.771, 20.559], [7.74, -0.141, 16.943], [1.473, 7.023, 20.835], [9.309, 8.776, 21.937], [5.002, 8.653, 18.18], [7.832, 5.278, 20.558], [1.224, 3.553, 18.591], [9.26, 4.785, 16.457], [8.164, 7.027, 22.372], [6.718, 3.528, 20.856], [10.559, 8.777, 20.35], [1.314, 5.358, 16.695], [1.309, -0.076, 18.576], [7.685, 4.707, 14.391], [7.421, 4.551, 12.64], [7.512, 7.1, 17.226], [5.9, 5.072, 11.948], [2.034, 0.474, 13.821], [10.376, 4.969, 14.121], [0.733, 3.528, 13.674], [5.299, 10.171, 11.28], [2.495, 7.785, 9.462], [4.204, 0.894, 15.479], [1.097, 1.668, 16.651], [0.162, 0.44, 14.136], [10.459, 5.601, 12.317], [5.552, 4.536, 15.33], [6.917, 0.396, 15.145]]}, "run_times": ["melt and quench of 2 cells with the learned potential PET-MAD, 64 runs (158 atoms): 1,994 to 8,509 s each on 4 vCPUs (AMD EPYC, Intel Xeon).", "r²SCAN relaxation, 126 runs (158 atoms): 89 to 1,089 s each on 16 vCPUs (AMD EPYC, Intel Xeon).", "HSE06 single point, 4 runs (158 atoms): 384 to 628 s each on 16 vCPUs (AMD EPYC, Intel Xeon)."]}